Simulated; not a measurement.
{"formula": "PrN", "space_group": "Fm-3m", "property": "orbital make-up of the electronic states", "method": {"name": "r²SCAN, with Löwdin's projections of the states", "program": "our DFT code", "known_error": "In our tests on 61 crystals, our DFT code and VASP agreed within 0.05 eV on a centre and 1 point on a share nine times in ten, but another choice of orbitals often changes a share by 10 to 60% of itself, and typically moves a centre by 0.1 eV, or by 0.3 for an early metal's d and 0.7 for a metal's p."}, "notes": ["Our DFT code projects the states on free atoms' orbitals, made orthogonal by Löwdin's method, and our own script averages over energy, so counts and shares are approximate.", "A shell's centre is the mean energy of the middle 80% of its filled states, over all its element's atoms, and its marks are the means around their 10% and 90% points. Its count includes its share of the bonds, so a formally empty shell has one too.", "What a shell has below the lowest energy that is counted, as in the 2s bands of N, O and F, is left out, so its count can be short.", "Energies are from the valence-band top, and states are counted down to −12 eV. A shell may have gaps between its marks, so its centre is a mean and needn't be a level. Weight in a distant band can pull a mark far out, and the centre too.", "The shares of the highest filled and the lowest empty state are means over any states that are degenerate with them. Those within 0.3 eV can differ, since a flatter band nearby can outweigh that state.", "The rest of the states lies in shells that aren't named, such as most elements' outer s, or in no orbital, as between the atoms. Most metals' empty p shells aren't projected on, so their neighbours' counts and shares take in part of that weight.", "The d shell of Pr is wide enough to take in part of the neighbours' states, so its weight in the filled states can be too high.", "The remaining notes are on the crystal's structure and ground state.", "Pr is calculated as trivalent, with its 4f electrons held in the core, so their moment and levels are left out. Its PAW file is pslibrary's, regenerated with an added f projector that was set by agreement with VASP."], "caution": "The crystal's structure or ground state is in some doubt; see the notes after the results.", "values": {"filled_shells": {"Pr 5d": {"electrons_per_atom": 1.6, "centre_eV": -1.67, "lower_mark_eV": -3.8, "upper_mark_eV": -0.8}, "N 2p": {"electrons_per_atom": 4.1, "centre_eV": -1.44, "lower_mark_eV": -2.5, "upper_mark_eV": -0.6}}, "shares_within_0.3_eV_of_the_valence_band_top_percent": {"N 2p": 88, "Pr 5d": 7, "the rest": 4}, "shares_within_0.3_eV_of_the_conduction_band_bottom_percent": {"Pr 5d": 84, "N 2p": 15, "the rest": 1}, "shares_of_the_highest_filled_state_percent": {"N 2p": 97, "the rest": 3}, "shares_of_the_lowest_empty_state_percent": {"Pr 5d": 100}}, "structure": {"cell": {"a": 5.216}, "sites": [["Pr", "4a", 0, 0, 0], ["N", "4b", 0.5, 0.5, 0.5]], "relaxed_in": "r²SCAN", "starting_structure": "a measured one from the Crystallography Open Database"}, "ground_state": {"method": "r²SCAN", "program": "our DFT code", "energy_above_hull_meV_per_atom": 0, "magnetic_order_without_4f_moments": "none"}, "notes_on_the_results": {"notes": ["The remaining notes are on the crystal's structure and ground state.", "In r²SCAN, a gap as narrow as this crystal's is often half the real one, or less."]}, "run_times": {"this_property": ["Our DFT code, r²SCAN single point with density of states (2 atoms, 12×12×12 k-mesh, 18×18×18 k-mesh for the density of states): 2 s on 4 vCPUs (AMD EPYC)."]}}